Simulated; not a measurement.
{"formula": "Sc7Ni3", "space_group": "P6_3mc", "property": "Bader charges", "method": {"name": "r²SCAN, with Bader's analysis of the density", "program": "our DFT code", "known_error": "In our tests on over 100 crystals, our DFT code's and VASP's mean charges of an element differed by 0.01 e in the median, and by about 0.3 e at most, in perchlorates, where our DFT code's match a calculation with all the electrons."}, "notes": ["Sites are numbered by element in the order of the structure's list, and are given only where an element's atoms differ by 0.05 e or more.", "A Bader charge is not an oxidation state: in a salt it's usually smaller, and in an alloy it also counts how the atoms share the space.", "Our own script averages the atoms' charges, and gives any maximum of the density on a bond between two like atoms of a non-metal or metalloid to those atoms.", "Electrons between the atoms, as in an electride, count as an atom's unless the density has a maximum there.", "The remaining notes are on the crystal's structure and ground state.", "r²SCAN can give a metal moments that are too large, or that the real one lacks, and can choose the wrong order."], "structure": {"cell": {"a": 8.977, "c": 5.715}, "sites": [["Sc", "2b", "1/3", "2/3", 0], ["Sc", "6c", 0.1268, 0.8732, 0.1901], ["Sc", "6c", 0.4608, 0.5392, 0.5064], ["Ni", "6c", 0.1902, 0.8098, 0.7655]], "relaxed_in": "r²SCAN", "starting_structure": "a calculated one from the Alexandria database"}, "values": {"mean_charges_e": {"Sc": 1.11, "Ni": -2.58}, "charges_of_unlike_sites_e": {"Sc1": 1.04, "Sc2": 1.25, "Sc3": 0.99}, "mean_basin_volumes_Å3": {"Sc": 15.5, "Ni": 30.2}}, "ground_state": {"method": "r²SCAN", "program": "our DFT code", "energy_above_hull_meV_per_atom": 44, "magnetic_order": "ferromagnetic"}, "run_times": {"this_property": ["Our DFT code, r²SCAN single point with Bader charges (20 atoms, 324 k-points, spin-polarised): 2.2 min on 16 vCPUs (AMD EPYC)."]}}